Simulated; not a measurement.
{"formula": "Ni(OH)2", "space_group": "Cm", "property": "band gap", "method": {"name": "HSE06, without phonons or spin–orbit coupling", "program": "dft", "known_error": "In our tests on 44 magnetic insulators of 3d metals, HSE06 missed the measured gap, mostly an edge of absorption, by 0.7 eV on average, and was usually too wide."}, "notes": ["Excitations within a partly filled d shell can absorb light far below this gap.", "Coordinates of k are in the reciprocal axes of the conventional cell.", "The remaining notes are on the crystal's structure and ground state.", "r²SCAN+U can choose the wrong magnetic order, or give one to a crystal that really has none."], "structure": {"cell": {"a": 5.966, "b": 9.598, "c": 3.022, "beta": 119.68}, "sites": [["Ni", "4b", 0, 0.1432, 0], ["O", "2a", 0.1279, 0, 0.6185], ["O", "2a", 0.6886, 0, 0.6672], ["O", "4b", 0.3578, 0.2373, 0.3606], ["H", "2a", 0.3136, 0, 0.782], ["H", "2a", 0.6674, 0, 0.328], ["H", "4b", 0.4749, 0.1576, 0.4802]], "relaxed_in": "r²SCAN+U (U = 2.4 eV on Ni)", "starting_structure": "a calculated one from the Open Quantum Materials Database"}, "values": {"band_gap_eV": 4.95, "gap_type": "indirect", "valence_top_at": "zone-boundary point k = (0, 1, 0)", "conduction_bottom_at": "Γ", "least_direct_gap_eV": 5.16, "least_direct_gap_at": "Γ", "sizes_of_the_largest_moments_within_atomic_spheres_μB": {"Ni": 1.71}}, "measured": ["Measured on Ni(HO)2 (P-3m1): band gap 3.5 eV (powder, UV-Vis diffuse reflectance edge).", "Measured on Ni(OH)2 (P-3m1): optical gap 3.7 eV (approximate, p-type, discharged electrode material, optical absorption).", "Measured on Ni(OH)2 (beta, brucite type, P-3m1): ordered moment 2 μB (powder, for Ni, neutron diffraction)."], "ground_state": {"method": "r²SCAN+U", "program": "dft", "energy_above_hull_meV_per_atom": 0, "band_gap_eV": 3.82, "magnetic_order": "antiferromagnetic"}, "run_times": {"this_property": ["HSE06 single point with band energies (10 atoms, 72 k-points, bands at 4 k-points, spin-polarised): 38 s on 16 vCPUs (Intel Xeon)."]}}